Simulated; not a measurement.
{"formula": "RbK2MoO4", "space_group": "Fmm2", "property": "band gap", "method": {"name": "HSE06, without phonons or spin–orbit coupling", "program": "dft", "known_error": "In our one test on a magnet of a 4d or 5d metal HSE06's gap was about 2 eV wider than the measured one, and in 44 magnetic insulators of 3d metals it missed by 0.7 eV on average."}, "notes": ["Whether the gap is direct is judged in the zone of the magnetic cell, which is twice as large as the crystal's primitive cell and folds its bands.", "An atomic sphere holds only a third to three quarters of a 4d or 5d ion's spin.", "The remaining notes are on the crystal's structure and ground state.", "The gap in r²SCAN+U may be too narrow, but a U on Mo or W can also open a gap in a crystal that is really a metal.", "r²SCAN+U can choose the wrong magnetic order, or give one to a crystal that really has none.", "A U can give moments to a compound with one d electron that really has none, as it does the metal SrVO₃, and VO₂, whose ions really pair."], "caution": "Some of these results are doubtful; see the notes after them.", "values": {"band_gap_eV": 2.15, "gap_type": "direct", "least_direct_gap_eV": 2.15, "sizes_of_the_largest_moments_within_atomic_spheres_μB": {"Mo": 0.39}}, "structure": {"cell": {"a": 8.407, "b": 9.897, "c": 7.488}, "sites": [["Rb", "4a", 0, 0, 0], ["K", "8b", 0.25, 0.25, 0.276], ["Mo", "4a", 0, 0, 0.4798], ["O", "8c", 0, 0.171, 0.5785], ["O", "8d", 0.1848, 0, 0.3494]], "relaxed_in": "r²SCAN+U (U = 2.7 eV on Mo)", "starting_structure": "a calculated one from the Alexandria database"}, "ground_state": {"method": "r²SCAN+U", "program": "dft", "energy_above_hull_meV_per_atom": 13, "band_gap_eV": 1.81, "magnetic_order": "antiferromagnetic", "kind_of_order_is_decided_in_this_method": false}, "notes_on_the_results": {"notes": ["HSE06 can hold up moments and open a false gap in a compound of a 4d or 5d metal that is really a metal, as many ruthenates and molybdates are.", "The remaining notes are on the crystal's structure and ground state.", "The lowest calculated mixture of competing phases rests on the fitted energy of Mo, with which that metal's compounds are usually off by 0.1 eV for each of its atoms, and seldom by over 0.3. Alloys and other metal-rich compounds of Mo are left out in r²SCAN+U, and one of them might lower the mixture.", "The magnetic order is undecided, since the lowest states are too close to rank with confidence.", "The gap depends on the order: in r²SCAN+U and on the same k-points, another state, with a net moment of 1.0 μB per formula unit, has a gap that is 0.15 eV narrower."]}, "run_times": {"this_property": ["HSE06 single point with band energies, 2 runs (16 atoms, 24 k-points, bands at 5 k-points, spin-polarised): 57 to 58 s each on 16 vCPUs (Intel Xeon).", "PBEsol+U single point, 2 runs (16 atoms, 12 k-points, spin-polarised): 15 to 16 s each on 4 vCPUs (Intel Xeon).", "PBEsol+U search for the lowest filling of the orbitals (16 atoms, 12 k-points, spin-polarised, light settings): 86 s on 4 vCPUs (Intel Xeon).", "Together these used 38 vCPU-minutes."]}}